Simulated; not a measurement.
{"formula": "LaCo2Ni3", "space_group": "Pmma", "property": "orbital make-up of the electronic states", "method": {"name": "r²SCAN, with Löwdin's projections of the states", "program": "our DFT code", "known_error": "In our tests on 61 crystals, our DFT code and VASP agreed within 0.05 eV on a centre and 1 point on a share nine times in ten, but another choice of orbitals often changes a share by 10 to 60% of itself, and typically moves a centre by 0.1 eV, or by 0.3 for an early metal's d and 0.7 for a metal's p."}, "notes": ["Our DFT code projects the states on free atoms' orbitals, made orthogonal by Löwdin's method, and our own script averages over energy, so counts and shares are approximate.", "A shell's centre is the mean energy of the middle 80% of its filled states, over all its element's atoms, and its marks are the means around their 10% and 90% points. Its count includes its share of the bonds, so a formally empty shell has one too.", "Energies are from the Fermi level, and states are counted down to −12 eV, or −17 for La 5d. A shell may have gaps between its marks, so its centre is a mean and needn't be a level. Weight in a distant band can pull a mark far out, and the centre too.", "Densities of states are of both spins, and are converged to about 5%, except beside narrow peaks and in dips. Those at the Fermi level are averaged over about 0.1 eV, so beside a steep edge they take in its tail.", "The rest of the states lies in shells that aren't named, such as most elements' outer s, or in no orbital, as between the atoms. Most metals' empty p shells aren't projected on, so their neighbours' counts and shares take in part of that weight.", "The d shell of La is wide enough to take in part of the neighbours' states, so its weight in the filled states and at the Fermi level can be too high.", "The f shell of La is empty in the free atom, so its count is mixed in from other states, and its weight in the filled states and at the Fermi level depends much on the projection.", "The remaining notes are on the crystal's structure and ground state.", "r²SCAN puts the magnetic metals Cr, Fe and Co too low in energy beside many of their compounds, so one that has been made can seem unstable, most of all where that element is among its competing phases.", "r²SCAN can give a metal moments that are too large, or that the real one lacks, and can choose the wrong order."], "caution": "The crystal's structure or ground state is in some doubt; see the notes after the results.", "values": {"filled_shells": {"La 5d": {"electrons_per_atom": 2.6, "centre_eV": -2.92, "lower_mark_eV": -5.2, "upper_mark_eV": -0.9}, "La 4f": {"electrons_per_atom": 0.3, "centre_eV": -1.87, "lower_mark_eV": -3.8, "upper_mark_eV": -0.4}, "Co 3d": {"electrons_per_atom": 7.7, "centre_eV": -2.46, "lower_mark_eV": -4.2, "upper_mark_eV": -0.6}, "Ni 3d": {"electrons_per_atom": 8.8, "centre_eV": -2.06, "lower_mark_eV": -3.7, "upper_mark_eV": -0.8}}, "states_at_the_fermi_level_per_eV_per_atom": 0.62, "mean_states_per_eV_per_atom_in_ranges_from_the_fermi_level": {"−1.5 to 0 eV": 1.55, "−0.3 to 0 eV": 0.82, "0 to 0.3 eV": 0.65, "0 to 1.5 eV": 0.82}, "shares_at_the_fermi_level_percent": {"Ni 3d": 37, "Co 3d": 36, "La 5d": 8, "La 4f": 1, "the rest": 17}, "states_at_the_fermi_level_per_eV_per_atom_of_its_element": {"La 5d": 0.31, "La 4f": 0.053, "Co 3d": 0.67, "Ni 3d": 0.46}}, "structure": {"cell": {"a": 8.65, "b": 3.959, "c": 5.039}, "sites": [["La", "2e", 0.25, 0, 0.2114], ["Co", "4i", 0.087, 0, 0.7062], ["Ni", "2b", 0, 0.5, 0], ["Ni", "2d", 0, 0.5, 0.5], ["Ni", "2f", 0.25, 0.5, 0.7409]], "relaxed_in": "r²SCAN", "starting_structure": "a calculated one from the Alexandria database"}, "ground_state": {"method": "r²SCAN", "program": "our DFT code", "energy_above_hull_meV_per_atom": 93, "magnetic_order": "ferromagnetic"}, "notes_on_the_results": {"notes": ["Within 1.5 eV of the Fermi level the density of states, per eV and atom and averaged over about 0.1 eV, is highest (2.63) at −1.45 eV. Within 1.5 eV of the Fermi level it is lowest (0.61) at +0.05 eV.", "The remaining notes are on the crystal's structure and ground state.", "The crystal's relaxation began in space group P6/mmm with 6 atoms in the primitive cell, and didn't keep that symmetry.", "Another structure of this formula, one built by analogy with a form of LaNi₃Rh₂, in space group Cmmm, lies 42 meV per atom below the crystal."]}, "run_times": {"this_property": ["Our DFT code, r²SCAN single point with density of states (24 atoms, 144 k-points, 952-point k-mesh for the density of states, spin-polarised): 4.3 min on 16 vCPUs (AMD EPYC)."]}}